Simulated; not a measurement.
{"formula": "Mg2Si", "space_group": "P4/nmm", "property": "band gap", "method": {"name": "HSE06, without phonons or spin–orbit coupling", "program": "dft", "known_error": "In our tests HSE06 closed several narrow gaps, of up to 0.3 eV, and an optical one of 0.75 eV. A zero can also be false where the real crystal has a lower symmetry."}, "values": {"band_gap_eV": 0.0}, "measured": ["Measured on Mg2Si (phase not stated): band gap 0.78 eV (single crystal, from temperature dependence of resistivity, resistivity versus temperature).", "Measured on Mg2Si (antifluorite, Fm-3m): band gap 0.78 eV (indirect, extrapolated to 0 K, electrical measurements)."], "structure": {"origin_choice": 2, "cell": {"a": 4.171, "c": 6.874}, "sites": [["Mg", "2a", 0.75, 0.25, 0], ["Mg", "2c", 0.25, 0.25, 0.3582], ["Si", "2c", 0.25, 0.25, 0.7463]], "relaxed_in": "r²SCAN", "starting_structure": "a calculated one from the Materials Project"}, "ground_state": {"method": "r²SCAN", "program": "dft", "energy_above_hull_meV_per_atom": 128, "band_gap_eV": 0.0, "magnetic_order": "none"}, "notes_on_the_results": {"notes": ["The remaining notes are on the crystal's structure and ground state.", "The crystal lies 128 meV per atom above another structure of this formula, a measured one (COD 1537740) in space group Fm-3m."]}, "run_times": {"this_property": ["HSE06 single point with band energies (6 atoms, 128 k-points, bands at 5 k-points): 13 s on 16 vCPUs (AMD EPYC)."]}}